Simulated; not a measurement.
{"formula": "Rb3LiOsO4", "space_group": "C2/c", "property": "band gap", "method": {"name": "HSE06, without phonons or spin–orbit coupling", "program": "dft", "known_error": "In our one test on a magnet of a 4d or 5d metal HSE06's gap was about 2 eV wider than the measured one, and in 44 magnetic insulators of 3d metals it missed by 0.7 eV on average."}, "notes": ["Whether the gap is direct is judged in the zone of the magnetic cell, which is twice as large as the crystal's primitive cell and folds its bands.", "Spin–orbit coupling, which is left out, may change this gap.", "An atomic sphere holds only a third to three quarters of a 4d or 5d ion's spin.", "The remaining notes are on the crystal's structure and ground state.", "The magnetic orders were compared without spin–orbit coupling, which is strong on Os, and can change which is lowest.", "r²SCAN can choose the wrong magnetic order, or give one to a crystal that really has none."], "caution": "The crystal's structure or ground state is in some doubt; see the notes after the results.", "values": {"band_gap_eV": 2.12, "gap_type": "direct", "least_direct_gap_eV": 2.12, "band_gap_with_spin_orbit_eV": null, "sizes_of_the_largest_moments_within_atomic_spheres_μB": {"Os": 0.85, "O": 0.14}}, "structure": {"cell": {"a": 10.862, "b": 10.182, "c": 6.145, "beta": 105.6}, "sites": [["Rb", "4e", 0, 0.0941, 0.25], ["Rb", "8f", 0.1567, 0.4116, 0.4715], ["Li", "4e", 0, 0.7657, 0.25], ["Os", "4c", 0.25, 0.25, 0], ["O", "8f", 0.0929, 0.3207, 0.0231], ["O", "8f", 0.1575, 0.1466, 0.7528]], "relaxed_in": "r²SCAN", "starting_structure": "a guess, made by putting other elements into another crystal's structure, and relaxing or resizing it with learned potentials"}, "ground_state": {"method": "r²SCAN", "program": "dft", "energy_above_hull_meV_per_atom": 0, "band_gap_eV": 0.87, "band_gap_with_spin_orbit_eV": 0.77, "magnetic_order": "antiferromagnetic"}, "notes_on_the_results": {"notes": ["HSE06 with spin–orbit coupling isn't set up here for magnets. The change that the coupling makes in r²SCAN would leave a gap of 2.02 eV, but what it does to this partly filled shell there needn't hold in HSE06.", "The remaining notes are on the crystal's structure and ground state.", "The ground state's band edges weren't searched for again with spin–orbit coupling, so its gap with that may be too wide."]}, "run_times": {"this_property": ["HSE06 single point with band energies (36 atoms, 12 k-points, bands at 7 k-points, spin-polarised): 58 s on 32 vCPUs (AMD EPYC)."]}}